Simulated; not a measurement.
{"formula": "TlIn3Br4", "space_group": "Cmmm", "property": "band gap", "method": {"name": "HSE06, without phonons or spin–orbit coupling, but for the values that name the coupling", "program": "dft", "known_error": "In our tests on 31 oxides and halides of Zn, Cd, Ga, In, Ge, Sn or Sb, HSE06's gap was nearly always narrower than the measured one, by 0.55 eV on average."}, "notes": ["The change that spin–orbit coupling makes to the gap is from HSE06 made self-consistent with it.", "In our tests on five halides of Tl or Pb, HSE06's gap with the coupling was 0.4 to 1.0 eV narrower than the measured one.", "Coordinates of k are in the reciprocal axes of the conventional cell."], "structure": {"cell": {"a": 9.277, "b": 13.128, "c": 4.645}, "sites": [["Tl", "2a", 0, 0, 0], ["In", "2b", 0.5, 0, 0], ["In", "4f", 0.25, 0.25, 0.5], ["Br", "4h", 0.2516, 0, 0.5], ["Br", "4i", 0, 0.2509, 0]], "relaxed_in": "r²SCAN+rVV10", "starting_structure": "a calculated one from the Alexandria database"}, "values": {"band_gap_eV": 1.63, "gap_type": "direct", "valence_top_at": "Γ", "conduction_bottom_at": "Γ", "least_direct_gap_eV": 1.63, "band_gap_with_spin_orbit_eV": 1.52, "least_direct_gap_with_spin_orbit_eV": 1.52}, "ground_state": {"method": "r²SCAN+rVV10", "program": "dft", "energy_above_hull_meV_per_atom": 66, "band_gap_eV": 1.24, "band_gap_with_spin_orbit_eV": 1.12, "magnetic_order": "none"}, "notes_on_the_results": {"notes": ["The valence bands are as high at the zone-boundary point k = (0, 1, 0.5), to within 0.01 eV."]}, "run_times": {"this_property": ["HSE06 single point (8 atoms, 54 k-points): 12 s on 16 vCPUs (Intel Xeon).", "HSE06 single point with band energies (8 atoms, 12 k-points, bands at 1 k-point): 6 s on 16 vCPUs (Intel Xeon).", "HSE06+SOC single point with band energies (8 atoms, 12 k-points, bands at 1 k-point): 36 s on 16 vCPUs (Intel Xeon).", "Together these used 14 vCPU-minutes."]}}